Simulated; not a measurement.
{"subject": "A step of wet etching: the Si–O bond of SiF₂–O in the ring SiF₂O(SiH₂O)₃, attacked in water by F⁻, with 3 further water molecules", "context": "The cluster is a free molecule that stands for one site of SiO₂, with no lattice to hold it. The etchant is met in ammonium fluoride and buffered HF. Clusters and etchants are crossed systematically, so this needn't be a workable etch, and one step's rate isn't a film's etch rate.", "cluster_smiles": "F[Si:1]1(F)O[SiH2]O[SiH2]O[SiH2][O:2]1", "etchant_smiles": "[F-:3]", "numbered_atoms": "1 is the centre, 2 leaves it, and 3 or an atom like it attacks. Protons on N, O, S and halogens are free to move, so the names are of the starting forms.", "total_charge": -1, "method": {"search": "A learned potential (OrbMol-v2), with a correction for the solvent that we fitted to DFT, searched at random for the complexes, intermediates and saddles, with protons passing directly or by way of the other molecules. It kept only paths on which the named etchant breaks the named bond, though a water may bind the centre too, and which leave the cluster's other bonds whole. So an attack by another of the molecules, on another bond or on a capping group may be faster. Most of that search ran on a quicker network that we taught to copy the potential, which then refined the lowest. All structures are closed shells, so no path by way of radicals, or of the solid's own electrons and holes, was searched.", "structures_and_vibrations": "B3LYP-D4 in PySCF, in a C-PCM continuum of water with SMD's radii (but at least 2 Å for metals), then converged the lowest candidates, followed each saddle downhill to both its ends by relaxations in short steps, and gave the vibrations, by differences of its forces. Its basis is def2-SVP on H to F, and def2-TZVP on heavier atoms without the main groups' f functions, with diffuse functions on N, chalcogens and halogens. Every structure, vibration and energy here is from DFT or beyond. ", "energies": "Final energies are single points by PySCF, in the def2-TZVPD basis with density fitting, in SMD's continuum of water at 25 °C, with SMD18's radii for Br and I and at least 2 Å for each metal. Elements past Kr have def2's scalar-relativistic core potentials, and there is no other relativity, no spin–orbit coupling and no counterpoise correction. The second continuum is C-PCM, with 1.2 times the van der Waals radii (1.32 Å for H, and at least 2.4 Å for metals) and no surface tensions. The values in a vacuum are on the same structures. There most ions with two or more negative charges don't bind their last electrons, which only the basis holds in. CCSD(T) is a composite estimate of its basis limit in a vacuum, with ωB97M-V's solvation energy added: Hartree–Fock in quadruple zeta, MP2's correlation extrapolated from triple and quadruple zeta (both by PySCF), and Psi4's DLPNO-CCSD(T) less its local MP2 in triple zeta, with its normal cut-offs, but for a tight one on pairs and looser ones on triples. The bases are jun-cc-pV(n+d)Z for H, B to F and Al to Cl, cc-pwCVnZ for the d block, and aug-cc-pwCVnZ less its highest diffuse shell for the heavier p block, with core potentials from Cu on. The d block's outer cores and the heavier p block's d shells are correlated, and other cores are frozen. On 14 small reactions of ours, the local approximation was 0.014 eV (0.6% of their mean size) from canonical CCSD(T) on average, and at most 0.04 eV (3%), and bound every complex a little too weakly.", "charges_and_bond_orders": "Charges, Wiberg's bond orders (both in intrinsic atomic orbitals) and frontier levels are ωB97M-V's in SMD. Atoms are numbered by their lines in that point's own structure, and angles are in degrees.", "free_energies": "A free energy adds to each method's energy the zero-point and thermal terms of a rigid rotor and harmonic oscillator, with Grimme's free-rotor entropy for soft modes, at 1 mol/L. Each state is the lowest arrangement that was found for it, with no symmetry number or entropy of conformers, so values are for one bond. Changes of conformer and of hydrogen bonds, the moves of protons away from an intermediate's centre or within the reactants' and products' complexes, and a metal's uptake of water are all taken to be fast.", "barriers_and_rates": "The barrier is the largest rise in free energy along the path, from the separate reactants, their complex, or any intermediate that is reached before that rise's top. B3LYP-D4, with estimated thermal terms, judges which minima off the path are so reached. But where such a minimum seemed deep enough to raise the barrier, and its way in lay within about 30 kJ/mol of that top, ωB97M-V at 25 °C settles it for all methods. Every method's barrier is along the path that is lowest by ωB97M-V, which needn't be its own lowest. Rates are Eyring's, with no tunnelling or recrossing. The continuum is that of pure water at 25 °C at every temperature, which is a rough stand-in for a hot or concentrated bath, and its own entropy is counted in the energy. Bringing molecules together costs a gas's entropy here, so a barrier from the separate reactants probably grows too fast with temperature, by roughly 15 kJ/mol in 100 K, and these rates give no reliable activation energy."}, "known_errors": "These calculations missed their check against measurements, in every method. On 31 measured rates of molecules in water, ωB97M-V's barriers are 13 kJ/mol (17%) off on average, which is over a hundredfold in rate. It orders 49 of 53 clearly different pairs of molecules' rates rightly, but its differences are about as far off as the measured ones are large. Against 19 etch rates of Si, Ge and their compounds, each taken as one site's barrier, it's 27 kJ/mol (30%) off, and orders only 16 of 21 clear pairs rightly, so it doesn't predict selectivities. Its 22 activation energies are 30 kJ/mol (51%) too low on average. No molecule tested an oxidation, fluoride's attack on Si, or any bond of Si or Ge but Si–O, and nothing tested HfO₂, ZrO₂, a low-k film or any III–V compound but AlN. For Si–O bonds, ωB97M-V's barriers are 13 kJ/mol (19%) too high on average for four methylsiloxanes with H₃O⁺ and OH⁻, but 30 (30%) too low against six etch rates of silica. In our own tests, three new searches in place of the one, with an earlier and less thorough way of following them up, moved 102 barriers by 4 kJ/mol (6%) on average, 13 of them by over 10, and by at most 26. Converging and vibrating the structures again in a triple-zeta basis on every atom moved 21 smaller cases' barriers by 1.2 kJ/mol (1.4%) on average, and by at most 4. The forces leave out the grid's response. Adding it, on a finer grid, moved 34 structures' free energies by 0.3 kJ/mol on average (0.4% of a typical barrier), and by at most 3.", "separate_reactants": {"about": "The zero of every level is the cluster alone at 1 mol/L, and the etchant together with its waters at 1 mol/L, each in the continuum.", "cluster": {"centre": "Si2", "centre's_charge": 2.09, "centre's_neighbours": [{"atoms": "Si2–O10", "group": "O(Si), which leaves", "length_ang": 1.593, "bond_order": 0.77, "charge": -1.02, "hydrogen_bonds_accepted": 0}, {"atoms": "Si2–F1", "group": "F", "length_ang": 1.594, "bond_order": 0.65, "charge": -0.57, "hydrogen_bonds_accepted": 0, "angle_from_the_leaving_atom": 110}, {"atoms": "Si2–F3", "group": "F", "length_ang": 1.594, "bond_order": 0.65, "charge": -0.57, "hydrogen_bonds_accepted": 0, "angle_from_the_leaving_atom": 109}, {"atoms": "Si2–O4", "group": "O(Si)", "length_ang": 1.593, "bond_order": 0.77, "charge": -1.02, "hydrogen_bonds_accepted": 0, "angle_from_the_leaving_atom": 115}], "highest_filled_eV": -10.868, "lowest_empty_eV": 0.735, "imaginary_modes_counted_as_real_per_cm": ["10i"]}, "etchant_with_its_waters": {"molecules": "F⁻ + 3 H₂O", "highest_filled_eV": -11.043, "imaginary_modes_counted_as_real_per_cm": ["44i"]}}, "mechanism": "associative: the centre takes a new group, and the bond breaks afterwards", "lowest_path_found": [{"point": "the reactants' complex", "molecules": "Si₄H₆O₄F₂ + F⁻ + 3 H₂O", "free_energy_at_25_C_kJ_per_mol": {"ωB97M-V": 16.0, "PBE0-D3(BJ)": 27.7, "r²SCAN-D4": 14.2, "LC-ωPBE-D3(BJ)": 27.9, "ωB97M-V in C-PCM": 18.1}, "energy_without_thermal_terms_by_ωB97M-V_kJ_per_mol": -62.4, "centre": "Si2", "centre's_charge": 2.05, "centre's_neighbours": [{"atoms": "Si2–O10", "group": "O(Si), which leaves", "length_ang": 1.606, "bond_order": 0.76, "charge": -1.01, "hydrogen_bonds_accepted": 0}, {"atoms": "Si2–F1", "group": "F", "length_ang": 1.613, "bond_order": 0.61, "charge": -0.59, "hydrogen_bonds_accepted": 0, "angle_from_the_leaving_atom": 103}, {"atoms": "Si2–F3", "group": "F", "length_ang": 1.597, "bond_order": 0.64, "charge": -0.57, "hydrogen_bonds_accepted": 0, "angle_from_the_leaving_atom": 114}, {"atoms": "Si2–O4", "group": "O(Si)", "length_ang": 1.605, "bond_order": 0.75, "charge": -1.01, "hydrogen_bonds_accepted": 0, "angle_from_the_leaving_atom": 118}]}, {"point": "saddle 1", "what": "Between the two ends of its descents, Si2–F11 forms.", "unstable_mode_per_cm": "80i", "that_mode_mostly_changes": ["Si2–F11"], "free_energy_at_25_C_kJ_per_mol": {"ωB97M-V": 12.5, "PBE0-D3(BJ)": 26.3, "r²SCAN-D4": 12.4, "LC-ωPBE-D3(BJ)": 23.0, "ωB97M-V in C-PCM": 17.4}, "energy_without_thermal_terms_by_ωB97M-V_kJ_per_mol": -61.5, "note": "By ωB97M-V, with the thermal terms, it lies under a neighbouring minimum, and so is no barrier from that side.", "centre": "Si2", "centre's_charge": 2.03, "centre's_neighbours": [{"atoms": "Si2–O10", "group": "O(Si), which leaves", "length_ang": 1.611, "bond_order": 0.75, "charge": -1.01, "hydrogen_bonds_accepted": 0}, {"atoms": "Si2–F1", "group": "F", "length_ang": 1.619, "bond_order": 0.6, "charge": -0.6, "hydrogen_bonds_accepted": 0, "angle_from_the_leaving_atom": 102}, {"atoms": "Si2–F3", "group": "F", "length_ang": 1.599, "bond_order": 0.64, "charge": -0.57, "hydrogen_bonds_accepted": 0, "angle_from_the_leaving_atom": 115}, {"atoms": "Si2–O4", "group": "O(Si)", "length_ang": 1.609, "bond_order": 0.75, "charge": -1.01, "hydrogen_bonds_accepted": 0, "angle_from_the_leaving_atom": 119}, {"atoms": "Si2–F11", "group": "F", "length_ang": 2.439, "bond_order": 0.13, "charge": -0.66, "hydrogen_bonds_accepted": 2, "angle_from_the_leaving_atom": 78}]}, {"point": "intermediate 1", "what": "an adduct", "molecules": "Si₄H₆O₄F₃⁻ + 3 H₂O", "free_energy_at_25_C_kJ_per_mol": {"ωB97M-V": -17.4, "PBE0-D3(BJ)": -6.5, "r²SCAN-D4": -17.4, "LC-ωPBE-D3(BJ)": -7.7, "ωB97M-V in C-PCM": -17.5}, "energy_without_thermal_terms_by_ωB97M-V_kJ_per_mol": -100.4, "centre": "Si2", "centre's_charge": 1.99, "centre's_neighbours": [{"atoms": "Si2–O10", "group": "O(Si), which leaves", "length_ang": 1.67, "bond_order": 0.66, "charge": -1.01, "hydrogen_bonds_accepted": 1}, {"atoms": "Si2–F1", "group": "F", "length_ang": 1.729, "bond_order": 0.47, "charge": -0.62, "hydrogen_bonds_accepted": 0, "angle_from_the_leaving_atom": 91}, {"atoms": "Si2–F3", "group": "F", "length_ang": 1.702, "bond_order": 0.5, "charge": -0.61, "hydrogen_bonds_accepted": 1, "angle_from_the_leaving_atom": 91}, {"atoms": "Si2–O4", "group": "O(Si)", "length_ang": 1.659, "bond_order": 0.68, "charge": -1.02, "hydrogen_bonds_accepted": 0, "angle_from_the_leaving_atom": 118}, {"atoms": "Si2–F11", "group": "F", "length_ang": 1.635, "bond_order": 0.61, "charge": -0.59, "hydrogen_bonds_accepted": 0, "angle_from_the_leaving_atom": 121}]}, {"point": "saddle 2", "what": "Between the two ends of its descents, Si2–O13 forms.", "unstable_mode_per_cm": "72i", "that_mode_mostly_changes": ["Si2–O13"], "free_energy_at_25_C_kJ_per_mol": {"ωB97M-V": 1.0, "PBE0-D3(BJ)": 16.3, "r²SCAN-D4": 1.6, "LC-ωPBE-D3(BJ)": 13.6, "ωB97M-V in C-PCM": -1.7}, "energy_without_thermal_terms_by_ωB97M-V_kJ_per_mol": -77.2, "centre": "Si2", "centre's_charge": 1.97, "centre's_neighbours": [{"atoms": "Si2–O10", "group": "O(Si), which leaves", "length_ang": 1.699, "bond_order": 0.62, "charge": -1.0, "hydrogen_bonds_accepted": 1}, {"atoms": "Si2–F1", "group": "F", "length_ang": 1.715, "bond_order": 0.49, "charge": -0.62, "hydrogen_bonds_accepted": 0, "angle_from_the_leaving_atom": 89}, {"atoms": "Si2–F3", "group": "F", "length_ang": 1.677, "bond_order": 0.54, "charge": -0.63, "hydrogen_bonds_accepted": 0, "angle_from_the_leaving_atom": 89}, {"atoms": "Si2–O4", "group": "O(Si)", "length_ang": 1.666, "bond_order": 0.65, "charge": -1.03, "hydrogen_bonds_accepted": 0, "angle_from_the_leaving_atom": 107}, {"atoms": "Si2–F11", "group": "F", "length_ang": 1.66, "bond_order": 0.57, "charge": -0.61, "hydrogen_bonds_accepted": 0, "angle_from_the_leaving_atom": 147}, {"atoms": "Si2–O13", "group": "OH₂", "length_ang": 2.855, "bond_order": 0.07, "charge": -0.8, "hydrogen_bonds_accepted": 0, "angle_from_the_leaving_atom": 76}], "other_imaginary_modes_counted_as_real_per_cm": ["7i"]}, {"point": "intermediate 2", "what": "an adduct", "molecules": "Si₄H₈O₅F₃⁻ + 2 H₂O", "free_energy_at_25_C_kJ_per_mol": {"ωB97M-V": -6.7, "PBE0-D3(BJ)": 9.8, "r²SCAN-D4": -8.2, "LC-ωPBE-D3(BJ)": 4.9, "ωB97M-V in C-PCM": -8.3}, "energy_without_thermal_terms_by_ωB97M-V_kJ_per_mol": -96.5, "centre": "Si2", "centre's_charge": 1.93, "centre's_neighbours": [{"atoms": "Si2–O10", "group": "O(Si), which leaves", "length_ang": 1.747, "bond_order": 0.54, "charge": -1.01, "hydrogen_bonds_accepted": 1}, {"atoms": "Si2–F1", "group": "F", "length_ang": 1.701, "bond_order": 0.51, "charge": -0.64, "hydrogen_bonds_accepted": 0, "angle_from_the_leaving_atom": 169}, {"atoms": "Si2–F3", "group": "F", "length_ang": 1.688, "bond_order": 0.51, "charge": -0.64, "hydrogen_bonds_accepted": 0, "angle_from_the_leaving_atom": 90}, {"atoms": "Si2–O4", "group": "O(Si)", "length_ang": 1.718, "bond_order": 0.59, "charge": -1.02, "hydrogen_bonds_accepted": 0, "angle_from_the_leaving_atom": 96}, {"atoms": "Si2–F11", "group": "F", "length_ang": 1.719, "bond_order": 0.47, "charge": -0.62, "hydrogen_bonds_accepted": 0, "angle_from_the_leaving_atom": 90}, {"atoms": "Si2–O13", "group": "OH₂", "length_ang": 1.978, "bond_order": 0.35, "charge": -0.69, "hydrogen_bonds_accepted": 0, "angle_from_the_leaving_atom": 85}]}, {"point": "saddle 3", "what": "Between the two ends of its descents, H21 moves from O14 to O10, H22 moves from O13 to O12 and H25 moves from O12 to O14.", "unstable_mode_per_cm": "500i", "that_mode_mostly_changes": ["O12–H25", "O14–H25"], "free_energy_at_25_C_kJ_per_mol": {"ωB97M-V": 34.0, "PBE0-D3(BJ)": 41.8, "r²SCAN-D4": 20.1, "LC-ωPBE-D3(BJ)": 38.4, "ωB97M-V in C-PCM": 37.0}, "energy_without_thermal_terms_by_ωB97M-V_kJ_per_mol": -49.7, "centre": "Si2", "centre's_charge": 1.91, "centre's_neighbours": [{"atoms": "Si2–O10", "group": "O(Si), which leaves", "length_ang": 1.835, "bond_order": 0.46, "charge": -0.98, "hydrogen_bonds_accepted": 1}, {"atoms": "Si2–F1", "group": "F", "length_ang": 1.718, "bond_order": 0.5, "charge": -0.66, "hydrogen_bonds_accepted": 0, "angle_from_the_leaving_atom": 176}, {"atoms": "Si2–F3", "group": "F", "length_ang": 1.719, "bond_order": 0.49, "charge": -0.65, "hydrogen_bonds_accepted": 0, "angle_from_the_leaving_atom": 89}, {"atoms": "Si2–O4", "group": "O(Si)", "length_ang": 1.744, "bond_order": 0.55, "charge": -1.03, "hydrogen_bonds_accepted": 0, "angle_from_the_leaving_atom": 90}, {"atoms": "Si2–F11", "group": "F", "length_ang": 1.739, "bond_order": 0.47, "charge": -0.62, "hydrogen_bonds_accepted": 0, "angle_from_the_leaving_atom": 87}, {"atoms": "Si2–O13", "group": "OH", "length_ang": 1.77, "bond_order": 0.54, "charge": -0.87, "hydrogen_bonds_accepted": 1, "angle_from_the_leaving_atom": 92}], "other_changing_bonds": [{"atoms": "O10–H21", "length_ang": 1.486, "bond_order": 0.2}, {"atoms": "O12–H22", "length_ang": 1.042, "bond_order": 0.63}, {"atoms": "O12–H25", "length_ang": 1.272, "bond_order": 0.36}, {"atoms": "O13–H22", "length_ang": 1.485, "bond_order": 0.21}, {"atoms": "O14–H21", "length_ang": 1.045, "bond_order": 0.62}, {"atoms": "O14–H25", "length_ang": 1.154, "bond_order": 0.47}]}, {"point": "intermediate 3", "what": "an adduct", "molecules": "Si₄H₈O₅F₃⁻ + 2 H₂O", "free_energy_at_25_C_kJ_per_mol": {"ωB97M-V": 15.4, "PBE0-D3(BJ)": 30.7, "r²SCAN-D4": 14.9, "LC-ωPBE-D3(BJ)": 25.2, "ωB97M-V in C-PCM": 9.6}, "energy_without_thermal_terms_by_ωB97M-V_kJ_per_mol": -74.4, "note": "It's the same molecule as intermediate 4, but for its conformer and any protons away from the centre, with a like group named as the one that leaves. So no saddle need be crossed between them.", "centre": "Si2", "centre's_charge": 1.94, "centre's_neighbours": [{"atoms": "Si2–O10", "group": "OH(Si), which leaves", "length_ang": 1.992, "bond_order": 0.32, "charge": -0.84, "hydrogen_bonds_accepted": 0}, {"atoms": "Si2–F1", "group": "F", "length_ang": 1.706, "bond_order": 0.51, "charge": -0.65, "hydrogen_bonds_accepted": 0, "angle_from_the_leaving_atom": 86}, {"atoms": "Si2–F3", "group": "F", "length_ang": 1.689, "bond_order": 0.52, "charge": -0.64, "hydrogen_bonds_accepted": 0, "angle_from_the_leaving_atom": 85}, {"atoms": "Si2–O4", "group": "O(Si)", "length_ang": 1.753, "bond_order": 0.53, "charge": -1.01, "hydrogen_bonds_accepted": 1, "angle_from_the_leaving_atom": 88}, {"atoms": "Si2–F11", "group": "F", "length_ang": 1.689, "bond_order": 0.53, "charge": -0.64, "hydrogen_bonds_accepted": 0, "angle_from_the_leaving_atom": 177}, {"atoms": "Si2–O13", "group": "OH", "length_ang": 1.735, "bond_order": 0.57, "charge": -0.9, "hydrogen_bonds_accepted": 0, "angle_from_the_leaving_atom": 85}]}, {"point": "saddle 4", "what": "Between the two ends of its descents, Si2–O10 breaks.", "unstable_mode_per_cm": "40i", "that_mode_mostly_changes": ["Si2–O10"], "free_energy_at_25_C_kJ_per_mol": {"ωB97M-V": 18.0, "PBE0-D3(BJ)": 29.3, "r²SCAN-D4": 15.2, "LC-ωPBE-D3(BJ)": 29.5, "ωB97M-V in C-PCM": 13.7}, "energy_without_thermal_terms_by_ωB97M-V_kJ_per_mol": -64.1, "centre": "Si2", "centre's_charge": 1.99, "centre's_neighbours": [{"atoms": "Si2–O10", "group": "OH(Si), which leaves", "length_ang": 3.136, "bond_order": 0.03, "charge": -0.92, "hydrogen_bonds_accepted": 0}, {"atoms": "Si2–F1", "group": "F", "length_ang": 1.64, "bond_order": 0.58, "charge": -0.61, "hydrogen_bonds_accepted": 0, "angle_from_the_leaving_atom": 174}, {"atoms": "Si2–F3", "group": "F", "length_ang": 1.703, "bond_order": 0.52, "charge": -0.64, "hydrogen_bonds_accepted": 0, "angle_from_the_leaving_atom": 84}, {"atoms": "Si2–O4", "group": "O(Si)", "length_ang": 1.707, "bond_order": 0.6, "charge": -1.03, "hydrogen_bonds_accepted": 0, "angle_from_the_leaving_atom": 85}, {"atoms": "Si2–F11", "group": "F", "length_ang": 1.671, "bond_order": 0.55, "charge": -0.59, "hydrogen_bonds_accepted": 0, "angle_from_the_leaving_atom": 70}, {"atoms": "Si2–O13", "group": "OH", "length_ang": 1.69, "bond_order": 0.67, "charge": -0.88, "hydrogen_bonds_accepted": 1, "angle_from_the_leaving_atom": 75}]}, {"point": "the products' complex", "molecules": "Si₄H₈O₅F₃⁻ + 2 H₂O", "free_energy_at_25_C_kJ_per_mol": {"ωB97M-V": -9.1, "PBE0-D3(BJ)": -3.3, "r²SCAN-D4": -13.0, "LC-ωPBE-D3(BJ)": -1.0, "ωB97M-V in C-PCM": -12.5}, "energy_without_thermal_terms_by_ωB97M-V_kJ_per_mol": -90.6, "centre": "Si2", "centre's_charge": 1.99, "centre's_neighbours": [{"atoms": "Si2–O10", "group": "OH(Si), which leaves", "length_ang": 3.906, "bond_order": 0, "charge": -0.91, "hydrogen_bonds_accepted": 1}, {"atoms": "Si2–F1", "group": "F", "length_ang": 1.695, "bond_order": 0.51, "charge": -0.66, "hydrogen_bonds_accepted": 0}, {"atoms": "Si2–F3", "group": "F", "length_ang": 1.645, "bond_order": 0.59, "charge": -0.61, "hydrogen_bonds_accepted": 0}, {"atoms": "Si2–O4", "group": "O(Si)", "length_ang": 1.668, "bond_order": 0.66, "charge": -1.03, "hydrogen_bonds_accepted": 0}, {"atoms": "Si2–F11", "group": "F", "length_ang": 1.724, "bond_order": 0.48, "charge": -0.64, "hydrogen_bonds_accepted": 0}, {"atoms": "Si2–O13", "group": "OH", "length_ang": 1.666, "bond_order": 0.7, "charge": -0.89, "hydrogen_bonds_accepted": 1}]}], "barrier": {"at_25_C_kJ_per_mol": {"ωB97M-V": 51.4, "PBE0-D3(BJ)": 48.3, "r²SCAN-D4": 37.5, "LC-ωPBE-D3(BJ)": 46.0, "ωB97M-V in C-PCM": 54.6}, "range_over_the_methods_kJ_per_mol": 17.1, "that_range_as_percent_of_ωB97M-V's_barrier": 33, "by_ωB97M-V_it_runs": "from intermediate 1 to saddle 3", "its_parts_by_ωB97M-V_kJ_per_mol": {"energy_in_a_vacuum": 128.3, "the_continuum": -77.6, "zero_point_energy": -8.9, "thermal_enthalpy": -7.7, "minus_T_times_entropy": 17.3}, "the_same_rise_by_the_structures'_B3LYP-D4_kJ_per_mol": 48.8}, "rates": [{"celsius": 25, "barrier_by_ωB97M-V_kJ_per_mol": 51.4, "log10_of_the_rate_per_second_with_1_mol_per_L_of_etchant": {"ωB97M-V": 3.8, "PBE0-D3(BJ)": 4.3, "r²SCAN-D4": 6.2, "LC-ωPBE-D3(BJ)": 4.7, "ωB97M-V in C-PCM": 3.2}, "log10_of_the_dilute_rate_constant_from_the_separate_reactants_by_ωB97M-V_L_per_mol_s": 6.8}, {"celsius": 80, "barrier_by_ωB97M-V_kJ_per_mol": 54.2, "log10_of_the_rate_per_second_with_1_mol_per_L_of_etchant": {"ωB97M-V": 4.9, "PBE0-D3(BJ)": 4.5, "r²SCAN-D4": 6.9, "LC-ωPBE-D3(BJ)": 5.0, "ωB97M-V in C-PCM": 4.4}}], "another_path": {"mechanism": "associative: the centre takes a new group, and the bond breaks afterwards", "points": ["the reactants' complex", "saddle 1", "intermediate 1", "saddle 2", "intermediate 2", {"point": "saddle 5", "what": "Between the two ends of its descents, H24 moves from O13 to O4, H25 moves from O12 to O13 and H26 moves from O14 to O12.", "unstable_mode_per_cm": "486i", "that_mode_mostly_changes": ["O12–H25", "O13–H25"], "free_energy_at_25_C_kJ_per_mol": {"ωB97M-V": 34.3, "PBE0-D3(BJ)": 42.7, "r²SCAN-D4": 20.4, "LC-ωPBE-D3(BJ)": 39.3, "ωB97M-V in C-PCM": 36.6}, "energy_without_thermal_terms_by_ωB97M-V_kJ_per_mol": -49.2, "centre": "Si2", "centre's_charge": 1.91, "centre's_neighbours": [{"atoms": "Si2–O10", "group": "O(Si), which leaves", "length_ang": 1.743, "bond_order": 0.55, "charge": -1.04, "hydrogen_bonds_accepted": 0}, {"atoms": "Si2–F1", "group": "F", "length_ang": 1.718, "bond_order": 0.49, "charge": -0.65, "hydrogen_bonds_accepted": 0, "angle_from_the_leaving_atom": 179}, {"atoms": "Si2–F3", "group": "F", "length_ang": 1.739, "bond_order": 0.47, "charge": -0.62, "hydrogen_bonds_accepted": 0, "angle_from_the_leaving_atom": 92}, {"atoms": "Si2–O4", "group": "O(Si)", "length_ang": 1.835, "bond_order": 0.46, "charge": -0.98, "hydrogen_bonds_accepted": 1, "angle_from_the_leaving_atom": 90}, {"atoms": "Si2–F11", "group": "F", "length_ang": 1.717, "bond_order": 0.5, "charge": -0.66, "hydrogen_bonds_accepted": 0, "angle_from_the_leaving_atom": 92}, {"atoms": "Si2–O14", "group": "OH", "length_ang": 1.77, "bond_order": 0.54, "charge": -0.87, "hydrogen_bonds_accepted": 1, "angle_from_the_leaving_atom": 89}], "other_changing_bonds": [{"atoms": "O4–H24", "length_ang": 1.491, "bond_order": 0.2}, {"atoms": "O12–H25", "length_ang": 1.27, "bond_order": 0.37}, {"atoms": "O12–H26", "length_ang": 1.041, "bond_order": 0.63}, {"atoms": "O13–H24", "length_ang": 1.044, "bond_order": 0.63}, {"atoms": "O13–H25", "length_ang": 1.155, "bond_order": 0.47}, {"atoms": "O14–H26", "length_ang": 1.486, "bond_order": 0.21}]}, {"point": "intermediate 4", "what": "an adduct", "molecules": "Si₄H₈O₅F₃⁻ + 2 H₂O", "free_energy_at_25_C_kJ_per_mol": {"ωB97M-V": 14.5, "PBE0-D3(BJ)": 29.6, "r²SCAN-D4": 12.8, "LC-ωPBE-D3(BJ)": 24.9, "ωB97M-V in C-PCM": 10.5}, "energy_without_thermal_terms_by_ωB97M-V_kJ_per_mol": -71.7, "note": "It's the same molecule as intermediate 3, but for its conformer and any protons away from the centre, with a like group named as the one that leaves. So no saddle need be crossed between them.", "centre": "Si2", "centre's_charge": 1.93, "centre's_neighbours": [{"atoms": "Si2–O10", "group": "O(Si), which leaves", "length_ang": 1.721, "bond_order": 0.57, "charge": -1.03, "hydrogen_bonds_accepted": 0}, {"atoms": "Si2–F1", "group": "F", "length_ang": 1.701, "bond_order": 0.51, "charge": -0.64, "hydrogen_bonds_accepted": 0, "angle_from_the_leaving_atom": 172}, {"atoms": "Si2–F3", "group": "F", "length_ang": 1.72, "bond_order": 0.48, "charge": -0.61, "hydrogen_bonds_accepted": 0, "angle_from_the_leaving_atom": 91}, {"atoms": "Si2–O4", "group": "OH(Si)", "length_ang": 2.048, "bond_order": 0.29, "charge": -0.84, "hydrogen_bonds_accepted": 0, "angle_from_the_leaving_atom": 87}, {"atoms": "Si2–F11", "group": "F", "length_ang": 1.684, "bond_order": 0.53, "charge": -0.64, "hydrogen_bonds_accepted": 0, "angle_from_the_leaving_atom": 96}, {"atoms": "Si2–O14", "group": "OH", "length_ang": 1.729, "bond_order": 0.59, "charge": -0.89, "hydrogen_bonds_accepted": 1, "angle_from_the_leaving_atom": 89}]}, "intermediate 3", "saddle 4", "the products' complex"], "barrier_at_25_C_kJ_per_mol": {"ωB97M-V": 51.6, "PBE0-D3(BJ)": 49.2, "r²SCAN-D4": 37.8, "LC-ωPBE-D3(BJ)": 47.0, "ωB97M-V in C-PCM": 54.2}}, "other_minima": [{"point": "intermediate 5", "what": "an adduct", "molecules": "Si₄H₇O₅F₂⁻ + HF + 2 H₂O", "free_energy_at_25_C_kJ_per_mol": {"ωB97M-V": 5.9, "PBE0-D3(BJ)": 13.0, "r²SCAN-D4": 3.9, "LC-ωPBE-D3(BJ)": 11.2, "ωB97M-V in C-PCM": 0.2}, "energy_without_thermal_terms_by_ωB97M-V_kJ_per_mol": -77.6, "centre": "Si2", "centre's_charge": 1.94, "centre's_neighbours": [{"atoms": "Si2–O10", "group": "O(Si), which leaves", "length_ang": 1.684, "bond_order": 0.64, "charge": -1.0, "hydrogen_bonds_accepted": 1}, {"atoms": "Si2–F1", "group": "F", "length_ang": 1.684, "bond_order": 0.51, "charge": -0.65, "hydrogen_bonds_accepted": 0, "angle_from_the_leaving_atom": 91}, {"atoms": "Si2–F3", "group": "F", "length_ang": 1.76, "bond_order": 0.44, "charge": -0.63, "hydrogen_bonds_accepted": 0, "angle_from_the_leaving_atom": 89}, {"atoms": "Si2–O4", "group": "O(Si)", "length_ang": 1.682, "bond_order": 0.64, "charge": -1.0, "hydrogen_bonds_accepted": 1, "angle_from_the_leaving_atom": 114}, {"atoms": "Si2–O13", "group": "OH", "length_ang": 1.666, "bond_order": 0.74, "charge": -0.91, "hydrogen_bonds_accepted": 0, "angle_from_the_leaving_atom": 123}]}], "net_reaction": {"about": "That bond's reaction with the neutral reagent, between separate molecules in the continuum with no explicit water, each at 1 mol/L but for water, which is pure. Against eight measured equilibria, ωB97M-V's net reactions are 28 kJ/mol (109%) too favourable for the four in which HF replaces a borate's OH, and 6 (47%) off on average for the rest. Against the NBS tables (Wagman et al., J. Phys. Chem. Ref. Data 11, Suppl. 2, 1982), ωB97M-V in SMD hydrates a lone HF 14 kJ/mol (43%) too weakly, and a water 4 kJ/mol (16%) too strongly, which by itself makes the side with HF too high.", "smiles": "F + F[Si]1(F)O[SiH2]O[SiH2]O[SiH2]O1 >> O[SiH2]O[SiH2]O[SiH2]O[Si](F)(F)F", "free_energy_at_25_C_kJ_per_mol": {"ωB97M-V": 8.8, "PBE0-D3(BJ)": 12.9, "r²SCAN-D4": 4.7, "LC-ωPBE-D3(BJ)": 14.2, "CCSD(T)": 12.8, "ωB97M-V in C-PCM": 12.9}, "energy_without_thermal_terms_by_ωB97M-V_kJ_per_mol": -31.6}, "other_saddles_or_held_points": {"about": "These are the structures' own B3LYP-D4 energies, with no thermal terms, above the reactants' complex. None is on the paths above.", "list": [{"between": ["intermediate 3", "an adduct"], "is_a_saddle": true, "energy_kJ_per_mol": 19.9, "changing_bonds_ang": ["O–H 1.32", "O–H 1.12"]}, {"between": ["the reactants' complex", "intermediate 5"], "is_a_saddle": true, "energy_kJ_per_mol": 23.2, "changing_bonds_ang": ["Si–O 2.31", "F–H 1.42", "O–H 1.04"]}, {"between": ["the products' complex", "intermediate 2"], "is_a_saddle": true, "energy_kJ_per_mol": 38.4, "changing_bonds_ang": ["Si–O 1.92", "O–H 1.27", "O–H 1.16", "O–H 1.02", "O–H 1.59"]}, {"between": ["intermediate 5", "an adduct"], "is_a_saddle": true, "energy_kJ_per_mol": 39.5, "changing_bonds_ang": ["Si–F 2.08", "F–H 1.18", "O–H 1.18"]}]}, "starts_in_the_search": 10540, "series": ["SiF₂ in a ring of O and SiH₂, in which what changes is the ring's size", "SiF₂–O in the ring SiF₂O(SiH₂O)₃ with each etchant"], "structures_ang": {"the separate cluster": ["F 0.216 1.779 -2.897", "Si 0.269 1.749 -1.304", "F 0.567 3.257 -0.882", "O -1.157 1.310 -0.744", "Si -2.205 0.443 0.187", "O -1.357 -0.577 1.136", "Si -0.278 -1.796 1.329", "O 1.046 -1.501 0.409", "Si 2.200 -0.486 -0.142", "O 1.479 0.828 -0.828", "H -3.086 -0.313 -0.723", "H -2.938 1.386 1.047", "H 0.104 -1.834 2.753", "H -0.870 -3.065 0.868", "H 3.033 -0.002 0.974", "H 2.976 -1.178 -1.184"], "the reactants' complex": ["F 3.660 1.791 0.286", "Si 2.225 1.056 0.251", "F 2.103 0.592 1.774", "O 2.448 -0.155 -0.779", "Si 1.714 -1.410 -1.558", "O 0.449 -0.901 -2.456", "Si -0.912 0.011 -2.509", "O -0.613 1.559 -2.058", "Si -0.283 2.538 -0.791", "O 1.216 2.232 -0.168", "F -0.060 -0.091 0.300", "O -0.906 0.809 2.617", "O -1.296 -2.357 0.684", "O -1.953 -1.691 3.320", "H 2.723 -1.932 -2.500", "H 1.313 -2.447 -0.592", "H -1.307 0.068 -3.931", "H -1.989 -0.581 -1.696", "H -1.314 2.441 0.255", "H -0.206 3.911 -1.327", "H -1.596 1.459 2.418", "H -0.582 0.501 1.726", "H -0.800 -1.509 0.508", "H -0.635 -3.057 0.580", "H -1.633 -0.767 3.212", "H -1.766 -2.072 2.433"], "saddle 1": ["F -3.030 -1.764 1.101", "Si -1.586 -1.139 0.722", "F -0.878 -2.457 0.159", "O -1.042 -0.640 2.152", "Si 0.238 0.108 2.879", "O 0.465 1.617 2.293", "Si 0.586 2.545 0.947", "O -0.709 2.337 -0.038", "Si -1.388 1.319 -1.125", "O -1.975 -0.041 -0.390", "F 0.608 -0.279 0.094", "O -1.491 -1.938 -3.316", "O 0.998 -1.465 -2.207", "O 3.234 -0.344 0.367", "H 1.455 -0.711 2.758", "H -0.153 0.261 4.294", "H 1.845 2.280 0.227", "H 0.534 3.946 1.409", "H -2.576 2.007 -1.665", "H -0.445 0.977 -2.200", "H -0.617 -1.770 -2.886", "H -2.145 -1.742 -2.630", "H 0.860 -1.031 -1.322", "H 1.435 -2.305 -2.008", "H 3.530 0.538 0.098", "H 2.247 -0.306 0.286"], "intermediate 1": ["F -0.693 2.031 1.158", "Si 0.916 1.436 0.942", "F 2.533 0.929 0.787", "O 0.745 1.488 -0.707", "Si -0.569 1.518 -1.684", "O -1.668 0.384 -1.198", "Si -2.794 0.103 -0.026", "O -2.091 -0.590 1.279", "Si -0.903 -0.485 2.405", "O 0.514 0.018 1.727", "F 1.447 2.731 1.787", "O 1.513 -2.215 0.136", "O -0.586 -2.341 -1.682", "O 3.378 -0.666 -1.277", "H -0.124 1.132 -3.035", "H -1.211 2.849 -1.679", "H -3.752 -0.873 -0.574", "H -3.452 1.371 0.347", "H -1.319 0.426 3.489", "H -0.659 -1.849 2.911", "H 2.210 -1.799 -0.421", "H 1.263 -1.503 0.756", "H -0.968 -1.447 -1.660", "H 0.147 -2.305 -1.023", "H 3.129 0.034 -0.640", "H 2.996 -0.379 -2.120"], "saddle 2": ["F -0.052 -0.700 1.722", "Si -0.180 -1.396 0.160", "F 0.069 -2.069 -1.355", "O -1.834 -1.589 0.195", "Si -3.006 -1.190 1.255", "O -2.999 0.421 1.583", "Si -2.114 1.695 2.107", "O -0.973 2.105 1.008", "Si 0.359 1.604 0.186", "O 0.135 0.136 -0.505", "F 0.447 -2.783 0.821", "O 3.352 0.123 -2.174", "O 2.667 -1.191 0.184", "O 0.793 0.227 -3.195", "H -4.306 -1.501 0.629", "H -2.838 -1.930 2.526", "H -3.031 2.844 2.233", "H -1.480 1.369 3.402", "H 1.521 1.616 1.097", "H 0.558 2.561 -0.922", "H 2.475 0.227 -2.619", "H 2.907 -2.118 0.047", "H 0.436 0.134 -2.281", "H 2.928 -0.737 -0.651", "H 0.527 1.114 -3.480", "H 3.639 1.026 -1.973"], "intermediate 2": ["F 0.387 -2.722 0.853", "Si 0.103 -1.212 0.122", "F 0.275 -1.916 -1.403", "O -1.607 -1.372 0.117", "Si -2.736 -1.219 1.262", "O -2.899 0.339 1.787", "Si -2.079 1.692 2.199", "O -1.116 2.200 0.978", "Si 0.223 1.847 0.086", "O 0.153 0.376 -0.604", "F 0.130 -0.495 1.684", "O 3.209 -0.307 -2.071", "O 2.075 -1.075 0.179", "O 0.865 0.502 -3.224", "H -4.045 -1.594 0.683", "H -2.446 -2.062 2.448", "H -3.080 2.753 2.432", "H -1.274 1.452 3.417", "H 1.413 2.002 0.953", "H 0.262 2.842 -1.008", "H 0.477 -0.209 -3.756", "H 2.483 -1.923 0.417", "H 0.480 0.388 -2.319", "H 2.520 -0.770 -0.674", "H 2.440 0.021 -2.603", "H 3.788 0.461 -1.955"], "saddle 3": ["F 0.596 0.330 -3.069", "Si 0.847 0.288 -1.371", "F 2.290 1.196 -1.589", "O -0.597 -0.658 -1.126", "Si -2.139 -0.240 -0.928", "O -2.401 0.683 0.421", "Si -2.042 2.126 1.101", "O -0.526 2.146 1.718", "Si 1.031 1.723 1.368", "O 1.111 0.384 0.442", "F -0.048 1.773 -1.236", "O 1.200 -3.244 -0.101", "O 1.778 -1.214 -1.478", "O 0.555 -1.750 1.682", "H -2.934 -1.473 -0.721", "H -2.680 0.511 -2.089", "H -2.967 2.314 2.238", "H -2.208 3.215 0.113", "H 1.654 1.399 2.673", "H 1.712 2.886 0.761", "H 0.750 -0.852 1.185", "H 1.443 -2.461 -0.744", "H -0.400 -1.776 1.864", "H 2.730 -1.048 -1.502", "H 0.801 -2.549 0.886", "H 0.445 -3.707 -0.498"], "intermediate 3": ["F 0.813 2.685 1.311", "Si -0.311 1.612 0.603", "F -0.961 1.312 2.133", "O -1.366 0.382 -0.064", "Si -1.704 0.057 -1.620", "O -0.484 -0.738 -2.395", "Si 1.127 -0.697 -2.664", "O 1.972 -0.901 -1.269", "Si 2.333 -0.185 0.157", "O 0.976 0.163 1.064", "F -1.386 2.876 0.289", "O -2.359 -1.404 1.719", "O 0.533 1.683 -0.911", "O 0.152 -1.692 2.646", "H -2.040 1.273 -2.393", "H -2.852 -0.879 -1.628", "H 1.533 0.549 -3.343", "H 1.444 -1.869 -3.506", "H 3.124 1.038 -0.038", "H 3.076 -1.187 0.948", "H -2.683 -2.145 1.185", "H 0.186 -1.446 3.584", "H -2.050 -0.726 1.063", "H 1.081 2.473 -1.010", "H -0.813 -1.693 2.404", "H 0.657 -0.543 1.733"], "saddle 4": ["F -1.824 3.073 -0.069", "Si -0.615 1.998 0.200", "F 0.592 3.199 0.205", "O -1.576 0.588 0.212", "Si -2.209 -0.411 -0.892", "O -1.065 -1.263 -1.718", "Si 0.131 -1.142 -2.828", "O 1.586 -0.936 -2.117", "Si 2.542 -0.177 -1.019", "O 1.805 0.015 0.426", "F -0.055 1.596 -1.323", "O -1.047 -0.461 3.178", "O -0.372 1.796 1.860", "O 0.455 -2.010 1.526", "H -3.016 0.340 -1.886", "H -3.042 -1.409 -0.190", "H -0.143 -0.023 -3.756", "H 0.188 -2.427 -3.554", "H 2.915 1.170 -1.498", "H 3.747 -1.031 -0.893", "H -0.688 -0.393 4.075", "H -0.103 -1.530 2.191", "H -0.815 0.398 2.738", "H 0.261 2.417 2.247", "H 1.008 -2.615 2.043", "H 1.340 -0.762 0.845"], "the products' complex": ["F -3.485 0.446 -0.841", "Si -2.002 -0.176 -1.380", "F -2.609 -0.259 -2.906", "O -2.193 -1.523 -0.414", "Si -1.355 -2.901 -0.156", "O 0.067 -2.605 0.611", "Si 1.089 -1.488 1.226", "O 2.117 -0.943 0.078", "Si 2.503 0.192 -1.042", "O 1.503 1.494 -0.952", "F -0.510 -0.788 -1.989", "O 1.353 2.895 1.297", "O -1.242 1.207 -0.847", "O -1.286 2.256 1.655", "H -1.062 -3.611 -1.418", "H -2.177 -3.745 0.737", "H 0.314 -0.354 1.769", "H 1.894 -2.154 2.268", "H 2.371 -0.373 -2.396", "H 3.899 0.601 -0.764", "H 0.414 2.682 1.535", "H -1.370 1.840 0.760", "H -1.370 1.521 2.280", "H -0.270 1.241 -0.999", "H 1.889 2.498 2.001", "H 1.519 2.046 -0.114"], "saddle 5": ["F -1.371 -1.406 -2.285", "Si -0.530 -1.325 -0.789", "F 0.952 -1.043 -1.655", "O -0.778 0.493 -0.797", "Si -0.109 1.561 -1.831", "O 1.457 1.912 -1.443", "Si 2.804 1.260 -0.780", "O 2.464 0.430 0.587", "Si 1.835 -0.997 1.143", "O 0.291 -1.215 0.745", "F -0.231 -3.012 -0.893", "O -2.477 -0.493 2.312", "O -1.232 1.418 1.518", "O -2.051 -1.581 0.079", "H -0.847 2.838 -1.686", "H -0.158 1.109 -3.237", "H 3.487 0.387 -1.758", "H 3.677 2.390 -0.397", "H 2.709 -2.088 0.641", "H 1.933 -0.923 2.619", "H -2.817 -1.548 -0.509", "H -1.996 -0.969 3.007", "H -1.806 2.197 1.432", "H -1.035 1.068 0.554", "H -1.838 0.558 1.996", "H -2.333 -1.024 1.427"], "intermediate 4": ["F -1.354 -1.407 -2.271", "Si -0.525 -1.432 -0.786", "F 0.906 -1.022 -1.647", "O -0.811 0.595 -0.811", "Si -0.059 1.664 -1.845", "O 1.500 1.917 -1.417", "Si 2.846 1.241 -0.767", "O 2.482 0.398 0.584", "Si 1.836 -1.022 1.130", "O 0.288 -1.212 0.714", "F -0.203 -3.080 -0.909", "O -2.482 -0.657 2.504", "O -1.382 1.589 1.507", "O -2.023 -1.580 0.066", "H -0.760 2.956 -1.701", "H -0.150 1.134 -3.213", "H 3.501 0.369 -1.764", "H 3.730 2.355 -0.372", "H 2.688 -2.125 0.621", "H 1.915 -0.958 2.606", "H -2.790 -1.603 -0.521", "H -1.903 -1.124 3.126", "H -2.063 2.277 1.456", "H -1.073 0.974 0.100", "H -1.806 0.831 1.994", "H -2.308 -1.079 1.613"], "intermediate 5": ["F 0.042 0.588 -2.415", "Si -0.267 1.293 -0.917", "F -0.593 2.048 0.640", "O -1.534 0.221 -0.642", "Si -2.508 0.009 0.667", "O -1.634 -0.376 2.003", "Si -0.466 0.132 3.034", "O 1.000 0.163 2.301", "Si 1.906 0.921 1.159", "O 1.225 0.775 -0.332", "F 3.181 -2.000 -3.284", "O 1.747 -1.806 -1.330", "O -0.479 2.767 -1.663", "O -0.889 -2.262 -1.867", "H -3.322 1.213 0.929", "H -3.362 -1.156 0.364", "H -0.383 -0.864 4.118", "H -0.799 1.474 3.557", "H 2.099 2.338 1.525", "H 3.197 0.208 1.096", "H 1.652 -0.867 -1.054", "H 0.818 -2.085 -1.540", "H 2.575 -1.909 -2.481", "H -0.694 3.484 -1.049", "H -1.191 -1.392 -1.527", "H -1.320 -2.917 -1.296"]}, "run_times": ["search by a learned potential (OrbMol-v2) plus a model of solvation (26 atoms): 850 s on 32 vCPUs (AMD EPYC).", "convergence of saddles, with the descents to their ends, by B3LYP-D4 in C-PCM water, in PySCF, 11 runs (26 atoms): 306 to 980 s each on 16 vCPUs (AMD EPYC, Intel Xeon).", "relaxation of the lowest candidates by B3LYP-D4 in C-PCM water, in PySCF, 8 runs (26 atoms): 80 to 568 s each on 16 vCPUs (AMD EPYC, Intel Xeon).", "vibrations by B3LYP-D4 in C-PCM water, in PySCF, 12 runs (26 atoms): 445 to 792 s each on 32 vCPUs (AMD EPYC, Intel Xeon).", "def2-TZVPD single points in PySCF, in four functionals in SMD water, and in ωB97M-V also in C-PCM and a vacuum, 18 runs (26 atoms): 590 to 991 s each on 8 vCPUs (AMD EPYC, Intel Xeon).", "search by a learned potential (OrbMol-v2) plus a model of solvation, 3 runs (10 to 18 atoms): 50 to 217 s each on 16 vCPUs (AMD EPYC, Intel Xeon).", "relaxation of the lowest candidates by B3LYP-D4 in C-PCM water, in PySCF, 2 runs (16 to 18 atoms): 247 to 248 s each on 8 vCPUs (AMD EPYC).", "vibrations by B3LYP-D4 in C-PCM water, in PySCF, 2 runs (16 to 18 atoms): 256 to 374 s each on 16 vCPUs (AMD EPYC).", "relaxation of the lowest candidates by B3LYP-D4 in C-PCM water, in PySCF, 2 runs (2 to 10 atoms): 12 to 149 s each on 4 vCPUs (AMD EPYC, Intel Xeon).", "vibrations by B3LYP-D4 in C-PCM water, in PySCF, 2 runs (2 to 10 atoms): 7 to 75 s each on 4 vCPUs (AMD EPYC, Intel Xeon).", "search by a learned potential (OrbMol-v2) plus a model of solvation (2 atoms): 11 s on 4 vCPUs (AMD EPYC).", "def2-TZVPD single points in PySCF, in four functionals in SMD water, and in ωB97M-V also in C-PCM and a vacuum, 4 runs (2 to 18 atoms): 11 to 509 s each on 4 vCPUs (AMD EPYC, Intel Xeon)."]}